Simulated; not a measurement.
{"formula": "Ba4CaCl10", "space_group": "R-3m", "property": "electric field gradients and quadrupole couplings", "method": {"name": "r²SCAN+rVV10", "program": "dft", "known_error": "In our tests on 74 crystals, 83 quadrupole couplings of various elements lay typically 10% from the measured ones, and within 25% four times in five, though small ones can be far off."}, "notes": ["The gradients are for atoms at rest. Vzz is the tensor's principal value of largest size. A coupling is the size of eQVzz/h, for the isotope's tabulated quadrupole moment Q (Stone, IAEA, INDC(NDS)-0833, 2021). A site's number counts its element's sites in the structure's order.", "The remaining notes are on the crystal's structure and ground state.", "The gap of a halide in r²SCAN+rVV10 is typically 25 to 35% too narrow, by our tests."], "structure": {"cell": {"a": 5.091, "c": 61.627}, "sites": [["Ba", "6c", 0, 0, 0.2013], ["Ba", "6c", 0, 0, 0.396], ["Ca", "3a", 0, 0, 0], ["Cl", "6c", 0, 0, 0.045], ["Cl", "6c", 0, 0, 0.1498], ["Cl", "6c", 0, 0, 0.2529], ["Cl", "6c", 0, 0, 0.3456], ["Cl", "6c", 0, 0, 0.4477]], "relaxed_in": "r²SCAN+rVV10", "starting_structure": "a calculated one, made by putting other elements into a structure from the Materials Project or the Crystallography Open Database and relaxing it with the learned potential PET-OMat"}, "values": {"sites": {"Ba1": {"Vzz_1e21_V_per_m2": 0.98, "asymmetry": 0.0, "isotope": "137Ba", "quadrupole_coupling_size_MHz": 5.61, "highest_NQR_line_MHz": 2.8}, "Ba2": {"Vzz_1e21_V_per_m2": -1.23, "asymmetry": 0.0, "isotope": "137Ba", "quadrupole_coupling_size_MHz": 7.04, "highest_NQR_line_MHz": 3.52}, "Ca": {"Vzz_1e21_V_per_m2": -1.62, "asymmetry": 0.0, "isotope": "43Ca", "quadrupole_coupling_size_MHz": 1.6, "highest_NQR_line_MHz": 0.342}, "Cl1": {"Vzz_1e21_V_per_m2": 1.34, "asymmetry": 0.0, "Vzz_axis": "along c (towards a neighbouring Ca)", "isotope": "35Cl", "quadrupole_coupling_size_MHz": 2.64, "highest_NQR_line_MHz": 1.32}, "Cl2": {"Vzz_1e21_V_per_m2": 0.088, "asymmetry": 0.0, "Vzz_axis": "along c (towards a neighbouring Ba)", "isotope": "35Cl", "quadrupole_coupling_size_MHz": 0.173, "highest_NQR_line_MHz": 0.087}, "Cl3": {"Vzz_1e21_V_per_m2": 0.009, "asymmetry": 0.0, "Vzz_axis": "along c (towards a neighbouring Ba)", "isotope": "35Cl", "quadrupole_coupling_size_MHz": 0.018, "highest_NQR_line_MHz": 0.009}, "Cl4": {"Vzz_1e21_V_per_m2": -1.02, "asymmetry": 0.0, "Vzz_axis": "along c (towards a neighbouring Ba)", "isotope": "35Cl", "quadrupole_coupling_size_MHz": 2.01, "highest_NQR_line_MHz": 1.0}, "Cl5": {"Vzz_1e21_V_per_m2": -0.009, "asymmetry": 0.0, "Vzz_axis": "along c (towards a neighbouring Ba)", "isotope": "35Cl", "quadrupole_coupling_size_MHz": 0.017, "highest_NQR_line_MHz": 0.009}}}, "ground_state": {"method": "r²SCAN+rVV10", "program": "dft", "energy_above_hull_meV_per_atom": 33, "magnetic_order": "none"}, "notes_on_the_results": {"notes": ["By Löwdin's projections, Cl1's p orbital along the axis of Vzz holds 1.83 electrons, and the two across it 1.84 each on average; Cl2's p orbital along the axis of Vzz holds 1.83 electrons, and the two across it 1.84 each on average; Cl4's p orbital along the axis of Vzz holds 1.85 electrons, and the two across it 1.85 each on average. These counts move charge from anions to cations, so they compare only between sites with like neighbours, and to about 0.03 electron. In our tests an imbalance of under 0.2 electron followed the gradient poorly."]}, "run_times": {"this_property": ["r²SCAN+rVV10 single point with electric field gradients (15 atoms, 121 k-points): 11 s on 16 vCPUs (Intel Xeon).", "r²SCAN+rVV10 single point (15 atoms, 121 k-points): 18 s on 16 vCPUs (Intel Xeon).", "Together these used 7.7 vCPU-minutes."]}}